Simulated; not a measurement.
{"property": "core-level binding energies and their shifts (XPS)", "surface": "hydroxylated monoclinic HfO₂(-111), with 2.3 terminal OH and 2.3 bridging OH per nm²", "species": "What this step leaves on the surface.", "step": "First ligand exchange, on hydroxylated monoclinic HfO₂(-111), with 2.3 terminal OH and 2.3 bridging OH per nm²: Hf(OiPr)₄ monomer binds at O–H and loses OiPr as iPrOH", "equation": "O–H* + Hf(OiPr)₄ → O–Hf(OiPr)₃* + iPrOH", "notation": "A star marks what is bound to the surface. OiPr is isopropoxo. Hf(OiPr)₄ arrives as a monomer. Such compounds can form dimers or chains, and the energies leave out what it takes to part those.", "molecules": ["Hf(OiPr)₄, tetraisopropoxohafnium", "iPrOH, isopropanol"], "structure_from": "r²SCAN+rVV10 in our DFT code relaxed it, after a search with a learned potential. In that functional the step's energy is -3.26 eV, where a negative one is downhill. That doesn't show that the step occurs, and the product may have lower forms.", "series": ["Core levels after a step on several surfaces: Hf(OiPr)₄ monomer binds at X–H and loses OiPr as iPrOH, changing the surface", "Core levels after a step on hydroxylated monoclinic HfO₂(-111), with 2.3 terminal OH and 2.3 bridging OH per nm²: M(OiPr)₄ binds at O–H and loses OiPr as iPrOH, changing the central atom M", "Core levels after a step on hydroxylated monoclinic HfO₂(-111), with 2.3 terminal OH and 2.3 bridging OH per nm²: HfL₄ binds at O–H and loses L as HL, changing the ligand L"], "slab": "The slab was cut from the bulk crystal, with 3 trilayers, of which the lowest is held. Water was split on it, at places that were sought with the learned potential PET-MAD and ranked in r²SCAN+rVV10. Its back has the same ending, which is held too. Here its cell has 81 O, 37 Hf, 32 H and 9 C in all, on 1.31 nm², which makes 0.76 of the added species per nm². A terminal OH can lean over to bridge two Hf at almost no change of energy, so an adsorbate can move it. On the like face of ZrO₂ every OH is bridging.", "definition": "A binding energy is the energy that takes one electron out of that atom's core shell, with the other electrons relaxed and the nuclei held, as in the main line of an X-ray photoelectron spectrum (XPS). It counts from the clean face's vacuum level, with the substrate's own lines held where they are on the clean face, as spectra are aligned in practice. A measured spectrum counts from the sample's Fermi level, and so lies several eV lower, so it's the distances between the lines here, the substrate's included, that compare with one. A shift is this line less the other, so that a positive one is a higher binding energy. Its initial-state part is the change in the depth of the shell's Kohn–Sham level without a hole, and its final-state part is the rest, which is negative where the hole is better screened. Satellites, multiplets and vibrations are left out.", "method": "Plane-wave PAW DFT in VASP 6.6.1, in r²SCAN, HSE06 and PBEsol, all on that one structure, with a cutoff of 450 eV, real-space projectors, Gaussian smearing of 0.05 eV, the Γ point, and the Coulomb kernel cut off across the vacuum. The PAW files are O, Hf_sv_GW, H and C. Each energy is the difference of two self-consistent total energies, with and without the hole (ΔSCF). The hole is spherical and has no spin, and the rest of the core is frozen. The runs have no spin. The electron leaves the slab. Our own classical correction turns the thin slab, with a hole in every cell, into a thick solid with one hole. It treats the hole as a charge in a layered dielectric (after Komsa and Pasquarello, Phys. Rev. Lett. 110, 095505, 2013), whose permittivity is the slab's own answer to a field in r²SCAN. With a hole the bands' fillings are held, with few or no empty bands, so VASP's warnings of too few bands and of their order are expected. The energy is minimised until a step gains under 3 meV, or for at most 16 steps (twice, if those still gain over 30), in PBEsol from the ground state's orbitals, and then in each other functional from the last one's. That aims at the state which grows out of the ground state, though where the hole pulls an empty level down, electrons can drift into it. Charges are Bader's, from critic2, and count the hole's own. They're only a rough guide to a shift, since a hole makes its atom's basin swell, and the border between two atoms of one element moves easily. So a species' gain of Bader electrons overstates what the hole draws from the slab, most of all where its atom is bonded to the surface. A bond here is a distance within about 0.4 Å of the sum of two covalent radii.", "scale": "The calculation gives only differences, so each functional is made to match one measured line of each element, which no shift depends on: Hf 4f7/2 at 14.2 eV from the Fermi level in hafnium (as given by the X-Ray Data Booklet), with HSE06 made to match r²SCAN on HfCl4 gas instead; O 1s at 539.9 eV in H2O gas (as given by Ozaki et al., 2016); C 1s at 290.84 eV in CH4 gas (as given by Wang and Chong, 2025). ", "known_errors": "Our lab check was on OH, water and small molecules on oxides, half of them on TiO₂. r²SCAN missed 14 measured shifts between two lines of one element in one sample by 0.30 eV on average, or 11% of their mean size (HSE06 by 0.31 eV and PBEsol by 0.29 eV), and by 1.1 at most, and had the right sign in 14 of the 14 of 0.2 eV or more. It missed 4 distances between lines of unlike elements by 0.34 eV on average, or 0.16% (HSE06 by 0.26 eV and PBEsol by 0.53 eV), and by 0.5 at most. That met our own marks. It had no case like this one, with such a species on this sort of substrate, so these values' errors may be larger. A transition metal's own line in a compound is less sure: r²SCAN missed 6 measured shifts of Ti, Cr, Fe and Co between gases by 0.45 eV on average, or 18% (HSE06 by 0.30 eV). The scale of Hf is set in a metallic crystal, and carries over to other materials less well. On such scales r²SCAN's binding energies of gases were off from measurements by -0.1 to +0.1 eV for Sn, -1.2 to -0.3 eV for Ti, -1.1 to -0.3 eV for Cr, +0.3 to +0.4 eV for Fe and +0.2 to +0.9 eV for Co (at most 0.3%), and no other element was tested. A distance between such a line and another element's has that error too, and shifts between like compounds should be surer. On the molecules by which we chose the PAW files, r²SCAN's shifts differed on average from those of all-electron PySCF, whose whole core relaxes, by 0.04 eV for Hf (2%; 3 molecules; 0.25 eV in the final-state part alone), 0.03 eV for O (2%; 8 molecules; 0.05 eV in the final-state part alone) and 0.05 eV for C (1%; 10 molecules; 0.03 eV in the final-state part alone). In tests on a few insulators and semiconductors, a line moved by 0.03 eV on average and 0.16 at most with the holes twice as far apart, at the same coverage (21 holes, in PBEsol); by 0.03 eV on average and 0.10 at most with a thicker slab (9 holes, in PBEsol); by 0.01 eV on average and 0.08 at most with a finer k-mesh (15 holes, in PBEsol); by 0.03 eV on average and 0.13 at most with a cutoff of 600 eV and exact projectors (9 holes, in r²SCAN). Between our thin slabs of one compound, the distance of the substrate's own lines from each other varies by up to about 0.4 eV (0.7 in SrTiO₃). No shift of a surface species from a free molecule was checked against measurements, and such a one also has the error of the face's vacuum level. The lines are for this coverage, and include the field of the species in the other cells. In three PBEsol tests outside metals, a quarter of the coverage moved a line by 0.14 to 0.37 eV, or 14 to 27% of the species' change to the vacuum level. A line also depends on its structure: bonds 0.02 Å shorter moved one molecule's Hf 4f by 0.22 eV.", "substrate": {"about": "Its own lines are of a hole on one atom near the clean slab's middle, which is only 5 Å under its outermost atoms, moved by their initial-state shifts to the mean of that element's atoms there.", "binding_energy_eV": {"Hf 4f7/2": {"r²SCAN": 21.33, "HSE06": 21.31, "PBEsol": 20.97}, "O 1s": {"r²SCAN": 535.2, "HSE06": 535.2, "PBEsol": 535.35}}, "standard_deviation_of_those_atoms'_levels_in_r²SCAN_eV": {"Hf": 0.05, "O": 0.21}, "electronic_permittivity_in_the_slab's_middle_in_r²SCAN": 4.5, "change_of_the_vacuum_level_from_the_clean_face's_in_r²SCAN_eV": -0.8}, "lines": [{"line": "Hf 4f7/2", "atom": "Hf1", "which_is": "Hf in C9H21HfO3, bonded to 3 O, and to 2 O of the surface", "atoms_like_it_with_itself": 1, "bond_lengths_ang": {"O": [1.94, 2.05, 2.07], "surface O": [1.92, 2.15]}, "height_over_the_clean_face's_outermost_heavy_atom_ang": 0.8, "binding_energy_eV": {"r²SCAN": 21.25, "HSE06": 21.26, "PBEsol": 20.91}, "shifts": [{"from": "the substrate's own line", "eV": {"r²SCAN": -0.08, "HSE06": -0.05, "PBEsol": -0.06}, "initial-state_part_in_r²SCAN_eV": -0.35, "final-state_part_in_r²SCAN_eV": 0.27}, {"from": "free Hf(OiPr)4's Hf bonded to 4 O", "eV": {"r²SCAN": 0.04, "HSE06": 0.03, "PBEsol": 0.01}, "initial-state_part_in_r²SCAN_eV": 1.1, "final-state_part_in_r²SCAN_eV": -1.06}], "in_r²SCAN": {"bader_charge_without_and_with_the_hole_e": [2.55, 2.69], "species'_gain_of_bader_electrons_with_the_hole": 0.4, "correction_for_the_hole's_images_already_included_eV": 2.79}}, {"line": "O 1s", "atom": "O2", "which_is": "O in C9H21HfO3, bonded to C and Hf, and to Hf of the surface", "atoms_like_it_with_itself": 2, "bond_lengths_ang": {"C": [1.45], "Hf": [2.05], "surface Hf": [2.25]}, "height_over_the_clean_face's_outermost_heavy_atom_ang": 0.4, "binding_energy_eV": {"r²SCAN": 536.61, "HSE06": 536.62, "PBEsol": 536.69}, "shifts": [{"from": "the substrate's own line", "eV": {"r²SCAN": 1.4, "HSE06": 1.43, "PBEsol": 1.34}, "initial-state_part_in_r²SCAN_eV": 0.81, "final-state_part_in_r²SCAN_eV": 0.59}, {"from": "free Hf(OiPr)4's O bonded to C and Hf", "eV": {"r²SCAN": 0.2, "HSE06": 0.24, "PBEsol": 0.17}, "initial-state_part_in_r²SCAN_eV": 1.33, "final-state_part_in_r²SCAN_eV": -1.13}], "in_r²SCAN": {"bader_charge_without_and_with_the_hole_e": [-1.24, -0.74], "species'_gain_of_bader_electrons_with_the_hole": 0.21, "range_of_the_like_atoms'_initial-state_shifts_from_this_one_eV": [0.0, 0.17], "correction_for_the_hole's_images_already_included_eV": 2.75}}, {"line": "C 1s", "atom": "C3", "which_is": "C in C9H21HfO3, bonded to H, O and 2 C", "atoms_like_it_with_itself": 3, "bond_lengths_ang": {"H": [1.1], "O": [1.41], "C": [1.52, 1.52]}, "height_over_the_clean_face's_outermost_heavy_atom_ang": 4.0, "binding_energy_eV": {"r²SCAN": 291.83, "HSE06": 291.89, "PBEsol": 291.84}, "shifts": [{"from": "free Hf(OiPr)4's C bonded to H, O and 2 C", "eV": {"r²SCAN": 0.05, "HSE06": 0.05, "PBEsol": 0.02}, "initial-state_part_in_r²SCAN_eV": 0.85, "final-state_part_in_r²SCAN_eV": -0.8}], "in_r²SCAN": {"bader_charge_without_and_with_the_hole_e": [0.59, -0.52], "species'_gain_of_bader_electrons_with_the_hole": 0.16, "range_of_the_like_atoms'_initial-state_shifts_from_this_one_eV": [-0.15, 0.04], "correction_for_the_hole's_images_already_included_eV": 3.16}}, {"line": "O 1s", "atom": "O4", "which_is": "O in C9H21HfO3, bonded to C and Hf", "atoms_like_it_with_itself": 1, "bond_lengths_ang": {"C": [1.41], "Hf": [1.94]}, "height_over_the_clean_face's_outermost_heavy_atom_ang": 2.7, "binding_energy_eV": {"r²SCAN": 536.37, "HSE06": 536.33, "PBEsol": 536.49}, "shifts": [{"from": "the substrate's own line", "eV": {"r²SCAN": 1.17, "HSE06": 1.13, "PBEsol": 1.14}, "initial-state_part_in_r²SCAN_eV": 0.41, "final-state_part_in_r²SCAN_eV": 0.76}, {"from": "free Hf(OiPr)4's O bonded to C and Hf", "eV": {"r²SCAN": -0.03, "HSE06": -0.05, "PBEsol": -0.03}, "initial-state_part_in_r²SCAN_eV": 0.94, "final-state_part_in_r²SCAN_eV": -0.97}], "in_r²SCAN": {"bader_charge_without_and_with_the_hole_e": [-1.24, -0.72], "species'_gain_of_bader_electrons_with_the_hole": 0.21, "correction_for_the_hole's_images_already_included_eV": 2.99}}, {"line": "C 1s", "atom": "C5", "which_is": "C in C9H21HfO3, bonded to 3 H and C", "atoms_like_it_with_itself": 6, "bond_lengths_ang": {"H": [1.09, 1.09, 1.09], "C": [1.51]}, "height_over_the_clean_face's_outermost_heavy_atom_ang": 2.0, "binding_energy_eV": {"r²SCAN": 289.92, "HSE06": 289.94, "PBEsol": 289.88}, "shifts": [{"from": "free Hf(OiPr)4's C bonded to 3 H and C", "eV": {"r²SCAN": -0.25, "HSE06": -0.25, "PBEsol": -0.31}, "initial-state_part_in_r²SCAN_eV": 0.71, "final-state_part_in_r²SCAN_eV": -0.96}], "in_r²SCAN": {"bader_charge_without_and_with_the_hole_e": [-0.02, -1.09], "species'_gain_of_bader_electrons_with_the_hole": 0.12, "range_of_the_like_atoms'_initial-state_shifts_from_this_one_eV": [-0.11, 0.15], "correction_for_the_hole's_images_already_included_eV": 2.9}}, {"line": "Hf 4f7/2", "atom": "Hf6", "which_is": "surface Hf bonded to 6 O, and to O of the species", "atoms_like_it_with_itself": 2, "bond_lengths_ang": {"O": [2.02, 2.08, 2.15, 2.18, 2.21, 2.22], "species O": [2.18]}, "height_over_the_clean_face's_outermost_heavy_atom_ang": -1.6, "binding_energy_eV": {"r²SCAN": 21.48, "HSE06": 21.48, "PBEsol": 21.11}, "shifts": [{"from": "the substrate's own line", "eV": {"r²SCAN": 0.15, "HSE06": 0.17, "PBEsol": 0.14}, "initial-state_part_in_r²SCAN_eV": 0.06, "final-state_part_in_r²SCAN_eV": 0.09}], "in_r²SCAN": {"bader_charge_without_and_with_the_hole_e": [2.67, 2.83], "correction_for_the_hole's_images_already_included_eV": 2.52}}, {"line": "O 1s", "atom": "O7", "which_is": "surface O bonded to 3 Hf, and to Hf of the species", "atoms_like_it_with_itself": 1, "bond_lengths_ang": {"Hf": [2.2, 2.22, 2.26], "species Hf": [2.15]}, "height_over_the_clean_face's_outermost_heavy_atom_ang": -1.3, "binding_energy_eV": {"r²SCAN": 535.21, "HSE06": 535.25, "PBEsol": 535.34}, "shifts": [{"from": "the substrate's own line", "eV": {"r²SCAN": 0.01, "HSE06": 0.05, "PBEsol": 0.0}, "initial-state_part_in_r²SCAN_eV": -0.09, "final-state_part_in_r²SCAN_eV": 0.1}], "in_r²SCAN": {"bader_charge_without_and_with_the_hole_e": [-1.36, -0.83], "correction_for_the_hole's_images_already_included_eV": 2.57}}, {"line": "O 1s", "atom": "O8", "which_is": "surface O bonded to Hf, and to Hf of the species", "atoms_like_it_with_itself": 1, "bond_lengths_ang": {"Hf": [2.05], "species Hf": [1.92]}, "hydrogen_bonds": ["accepted from O, 1.98 Å from the H"], "height_over_the_clean_face's_outermost_heavy_atom_ang": 0.0, "binding_energy_eV": {"r²SCAN": 534.95, "HSE06": 534.94, "PBEsol": 535.07}, "shifts": [{"from": "the substrate's own line", "eV": {"r²SCAN": -0.25, "HSE06": -0.25, "PBEsol": -0.27}, "initial-state_part_in_r²SCAN_eV": -0.32, "final-state_part_in_r²SCAN_eV": 0.07}], "in_r²SCAN": {"bader_charge_without_and_with_the_hole_e": [-1.24, -0.74], "correction_for_the_hole's_images_already_included_eV": 2.67}}], "agreement_of_the_functionals": {"shifts_whose_sign_they_agree_on": 6, "shifts_whose_sign_they_disagree_on": 0, "other_shifts_within_0.1_eV_of_zero_in_one_or_more": 5, "their_mean_span": "0.04 eV, or 13% of the shifts' mean size"}, "clean_face's_top_atoms'_binding_energies_in_r²SCAN_eV": ["O bonded to H and Hf, 0.0 Å deep: 535.96", "Hf bonded to 7 O, 1.9 Å deep: 21.28", "Hf bonded to 7 O, 2.2 Å deep: 21.59", "O bonded to H and 2 Hf, 0.6 Å deep: 536.22", "O bonded to 3 Hf, 1.3 Å deep: 534.75", "O bonded to 3 Hf, 1.2 Å deep: 535.15", "Hf bonded to 6 O, 1.9 Å deep: 21.52", "O bonded to 4 Hf, 2.8 Å deep: 535.51", "O bonded to 3 Hf, 2.0 Å deep: 534.75", "O bonded to 3 Hf, 1.7 Å deep: 535.11", "O bonded to 3 Hf, 3.2 Å deep: 535.19"], "structure": {"about": "In Å, with z along the outward normal. The atoms with lines are numbered, and the rest of the species and the slab's nearest atoms follow.", "cell_ang": [[11.87, 0.0, 0.0], [-4.945, 11.033, 0.0], [0.0, 0.0, 27.0]], "atoms": ["Hf1 0.00 0.00 0.00", "O2 0.86 -1.83 -0.35", "C3 -0.85 0.21 3.20", "O4 -0.31 0.05 1.91", "C5 -0.10 3.53 1.22", "Hf6 1.41 2.06 -2.37", "O7 0.48 0.06 -2.10", "O8 -1.76 0.00 -0.76", "C 2.14 -2.50 1.58", "C 1.09 -2.92 0.57", "C -0.22 -3.36 1.20", "H 3.04 -2.18 1.06", "H 2.39 -3.33 2.24", "H 1.76 -1.67 2.19", "H 1.51 -3.74 -0.03", "H -0.94 -3.62 0.44", "H -0.63 -2.55 1.82", "H -0.05 -4.22 1.85", "C -2.32 -0.15 3.18", "C -0.06 -0.60 4.21", "H -2.45 -1.21 2.94", "H -2.85 0.44 2.43", "H -2.78 0.03 4.16", "H -0.75 1.28 3.47", "H -0.14 -1.67 3.99", "H 1.00 -0.33 4.19", "H -0.44 -0.43 5.22", "C 2.10 2.36 1.73", "C 1.17 2.92 0.67", "O 0.82 1.88 -0.28", "H 2.97 1.90 1.27", "H 1.58 1.62 2.34", "H 2.44 3.17 2.38", "H 1.72 3.68 0.10", "H -0.72 3.92 0.42", "H 0.14 4.34 1.91", "H -0.67 2.77 1.77", "H -2.66 -1.74 -1.02", "O 2.67 3.60 -2.74", "Hf -1.64 0.45 -2.76", "O 2.38 1.03 -3.91", "O -0.38 2.03 -3.56", "O 3.20 1.21 -1.45", "Hf 0.91 -2.04 -2.59", "O 0.32 3.95 -2.01", "H 3.70 1.94 -1.02", "O 3.79 -3.91 -0.81", "H 2.97 -5.41 -1.06", "O -0.36 -3.65 -1.99", "O -1.15 -1.53 -3.38", "O 2.01 -3.81 -2.71", "O -3.60 -0.11 -2.79", "O 2.44 -6.17 -1.43", "H 4.63 -3.98 -0.35", "O 4.40 3.56 -0.77", "O 2.93 -1.43 -2.54", "O -3.17 -2.47 -1.42", "O -2.71 2.28 -2.56", "Hf 0.74 -5.43 -2.50", "H 5.22 3.52 -0.27", "Hf 1.57 5.43 -2.75"]}, "run_times": ["the ground state of a slab in VASP, in PBEsol and then r²SCAN and then HSE06, with its answer to a field (159 atoms): 3,181 s on 16 vCPUs (Intel Xeon).", "a core hole of a slab in VASP, in PBEsol and then r²SCAN and then HSE06, 8 runs (159 atoms): 2,686 to 4,124 s each on 16 vCPUs (AMD EPYC, Intel Xeon)."]}